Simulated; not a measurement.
{"formula": "EuVO4", "space_group": "I4_1/amd", "property": "the gap and the moments in a hybrid functional", "method": {"name": "a hybrid functional, starting from the crystal as relaxed in r²SCAN", "program": "dft", "settings": {"hybrid": "r2SCAN0"}, "run_in": "r²SCAN0", "as_run": ["The DFT code calculated the crystal as relaxed in r²SCAN, with no atom moved and in its magnetic order, in r²SCAN0, which has 25% exact exchange at every range, with the rest of exchange and correlation from r²SCAN."], "in_general": "Bands and any moments are made self-consistent in the hybrid from the ground state's magnetic order, with atoms held and without spin–orbit coupling. The less a crystal screens, the more exact exchange it needs. In our tests against 125 nonmagnetic solids' measured gaps, HSE06 was mostly nearer where PBE0 gave under 5 eV, which averaged 0.5 too wide. PBE0 was nearer above. Beyond 6.5 eV both fell short. The DFT code gives the levels and the moments, and our own scripts find the band edges among them."}, "notes": ["The DFT code calculated the crystal as relaxed in r²SCAN, with no atom moved and in its magnetic order, in r²SCAN0, which has 25% exact exchange at every range, with the rest of exchange and correlation from r²SCAN."], "structure": {"origin_choice": 2, "cell": {"a": 7.247, "c": 6.36}, "sites": [["Eu", "4a", 0, 0.75, 0.125], ["V", "4b", 0, 0.25, 0.375], ["O", "16h", 0, 0.0685, 0.2036]], "relaxed_in": "r²SCAN", "starting_structure": "a calculated one from the Materials Project"}, "values": {"band_gap_by_r²SCAN0_in_eV": 4.86}, "notes_on_the_results": {"notes": ["Band gap (r²SCAN0): 4.86 eV, direct, at Γ. Both edges belong to the majority spin. r²SCAN's own gap is 0.50 eV, from a point near k = (0, 0, 0.72) to a point near k = (0, 0, 0.44), and its least direct gap within one spin is 0.53 eV. Here k is in the reciprocal axes of the conventional cell.", "Moments in r²SCAN0: Eu 5.92 (5.93 before) μB, with a net moment of 6.00 μB per formula unit."]}, "run_times": {"this_calculation": ["r²SCAN0 single point (12 atoms, 45 k-points, spin-polarised): 24 s on 16 vCPUs (Intel Xeon).", "r²SCAN0 single point with band energies (12 atoms, 45 k-points, bands at 8 k-points, spin-polarised): 31 s on 16 vCPUs (AMD EPYC).", "Together these used 15 vCPU-minutes."]}}